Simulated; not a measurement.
{"subject": "A step of wet etching: the Si–O bond of Si(OSiH₃)₂(OH)–OH, attacked in water by H₃PO₄ with H₃O⁺, with 3 further water molecules", "context": "The cluster is a free molecule that stands for one site of SiO₂, with no lattice to hold it. The etchant is met in hot phosphoric acid. Clusters and etchants are crossed systematically, so this needn't be a workable etch, and one step's rate isn't a film's etch rate.", "cluster_smiles": "O[Si:1](O[SiH3])(O[SiH3])[OH:2]", "etchant_smiles": "[OH:3]P(O)(O)=O.[OH3+]", "numbered_atoms": "1 is the centre, 2 leaves it, and 3 or an atom like it attacks. Protons on N, O, S and halogens are free to move, so the names are of the starting forms.", "total_charge": 1, "method": {"search": "A learned potential (OrbMol-v2), with a correction for the solvent that we fitted to DFT, searched at random for the complexes, intermediates and saddles, with protons passing directly or by way of the other molecules. It kept only paths on which the named etchant breaks the named bond, though a water may bind the centre too, and which leave the cluster's other bonds whole. So an attack by another of the molecules, on another bond or on a capping group may be faster. Most of that search ran on a quicker network that we taught to copy the potential, which then refined the lowest. All structures are closed shells, so no path by way of radicals, or of the solid's own electrons and holes, was searched.", "structures_and_vibrations": "B3LYP-D4 in PySCF, in a C-PCM continuum of water with SMD's radii (but at least 2 Å for metals), then converged the lowest candidates, followed each saddle downhill to both its ends by relaxations in short steps, and gave the vibrations, by differences of its forces. Its basis is def2-SVP on H to F, and def2-TZVP on heavier atoms without the main groups' f functions, with diffuse functions on N, chalcogens and halogens. Every structure, vibration and energy here is from DFT or beyond. ", "energies": "Final energies are single points by PySCF, in the def2-TZVPD basis with density fitting, in SMD's continuum of water at 25 °C, with SMD18's radii for Br and I and at least 2 Å for each metal. Elements past Kr have def2's scalar-relativistic core potentials, and there is no other relativity, no spin–orbit coupling and no counterpoise correction. The second continuum is C-PCM, with 1.2 times the van der Waals radii (1.32 Å for H, and at least 2.4 Å for metals) and no surface tensions. The values in a vacuum are on the same structures. There most ions with two or more negative charges don't bind their last electrons, which only the basis holds in. CCSD(T) is a composite estimate of its basis limit in a vacuum, with ωB97M-V's solvation energy added: Hartree–Fock in quadruple zeta, MP2's correlation extrapolated from triple and quadruple zeta (both by PySCF), and Psi4's DLPNO-CCSD(T) less its local MP2 in triple zeta, with its normal cut-offs, but for a tight one on pairs and looser ones on triples. The bases are jun-cc-pV(n+d)Z for H, B to F and Al to Cl, cc-pwCVnZ for the d block, and aug-cc-pwCVnZ less its highest diffuse shell for the heavier p block, with core potentials from Cu on. The d block's outer cores and the heavier p block's d shells are correlated, and other cores are frozen. On 14 small reactions of ours, the local approximation was 0.014 eV (0.6% of their mean size) from canonical CCSD(T) on average, and at most 0.04 eV (3%), and bound every complex a little too weakly.", "charges_and_bond_orders": "Charges, Wiberg's bond orders (both in intrinsic atomic orbitals) and frontier levels are ωB97M-V's in SMD. Atoms are numbered by their lines in that point's own structure, and angles are in degrees.", "free_energies": "A free energy adds to each method's energy the zero-point and thermal terms of a rigid rotor and harmonic oscillator, with Grimme's free-rotor entropy for soft modes, at 1 mol/L. Each state is the lowest arrangement that was found for it, with no symmetry number or entropy of conformers, so values are for one bond. Changes of conformer and of hydrogen bonds, the moves of protons away from an intermediate's centre or within the reactants' and products' complexes, and a metal's uptake of water are all taken to be fast.", "barriers_and_rates": "The barrier is the largest rise in free energy along the path, from the separate reactants, their complex, or any intermediate that is reached before that rise's top. B3LYP-D4, with estimated thermal terms, judges which minima off the path are so reached. But where such a minimum seemed deep enough to raise the barrier, and its way in lay within about 30 kJ/mol of that top, ωB97M-V at 25 °C settles it for all methods. Every method's barrier is along the path that is lowest by ωB97M-V, which needn't be its own lowest. Rates are Eyring's, with no tunnelling or recrossing. The continuum is that of pure water at 25 °C at every temperature, which is a rough stand-in for a hot or concentrated bath, and its own entropy is counted in the energy. Bringing molecules together costs a gas's entropy here, so a barrier from the separate reactants probably grows too fast with temperature, by roughly 15 kJ/mol in 100 K, and these rates give no reliable activation energy."}, "known_errors": "These calculations missed their check against measurements, in every method. On 31 measured rates of molecules in water, ωB97M-V's barriers are 13 kJ/mol (17%) off on average, which is over a hundredfold in rate. It orders 49 of 53 clearly different pairs of molecules' rates rightly, but its differences are about as far off as the measured ones are large. Against 19 etch rates of Si, Ge and their compounds, each taken as one site's barrier, it's 27 kJ/mol (30%) off, and orders only 16 of 21 clear pairs rightly, so it doesn't predict selectivities. Its 22 activation energies are 30 kJ/mol (51%) too low on average. No molecule tested an oxidation, fluoride's attack on Si, or any bond of Si or Ge but Si–O, and nothing tested HfO₂, ZrO₂, a low-k film or any III–V compound but AlN. For Si–O bonds, ωB97M-V's barriers are 13 kJ/mol (19%) too high on average for four methylsiloxanes with H₃O⁺ and OH⁻, but 30 (30%) too low against six etch rates of silica. In our own tests, three new searches in place of the one, with an earlier and less thorough way of following them up, moved 102 barriers by 4 kJ/mol (6%) on average, 13 of them by over 10, and by at most 26. Converging and vibrating the structures again in a triple-zeta basis on every atom moved 21 smaller cases' barriers by 1.2 kJ/mol (1.4%) on average, and by at most 4. The forces leave out the grid's response. Adding it, on a finer grid, moved 34 structures' free energies by 0.3 kJ/mol on average (0.4% of a typical barrier), and by at most 3.", "separate_reactants": {"about": "The zero of every level is the cluster alone at 1 mol/L, and the etchant together with its waters at 1 mol/L, each in the continuum. That leaves out the coming together of H₃PO₄ and H₃O⁺ from a dilute bath, whose free energy is +10 kJ/mol by ωB97M-V at 1 mol/L, from three waters round each. The etchant's waters are arranged as in a further search, for forms with fewer hydrogen bonds, whose softer vibrations lower the free energy. ", "cluster": {"centre": "Si2", "centre's_charge": 1.96, "centre's_neighbours": [{"atoms": "Si2–O3", "group": "OH, which leaves", "length_ang": 1.636, "bond_order": 0.75, "charge": -0.91, "hydrogen_bonds_accepted": 0}, {"atoms": "Si2–O1", "group": "OH", "length_ang": 1.633, "bond_order": 0.76, "charge": -0.91, "hydrogen_bonds_accepted": 0, "angle_from_the_leaving_atom": 113}, {"atoms": "Si2–O4", "group": "O(Si)", "length_ang": 1.619, "bond_order": 0.72, "charge": -1.02, "hydrogen_bonds_accepted": 0, "angle_from_the_leaving_atom": 106}, {"atoms": "Si2–O6", "group": "O(Si)", "length_ang": 1.619, "bond_order": 0.73, "charge": -1.02, "hydrogen_bonds_accepted": 0, "angle_from_the_leaving_atom": 112}], "highest_filled_eV": -11.099, "lowest_empty_eV": 0.637, "imaginary_modes_counted_as_real_per_cm": ["16i"]}, "etchant_with_its_waters": {"molecules": "H₄PO₄⁺ + 4 H₂O", "highest_filled_eV": -12.009, "imaginary_modes_counted_as_real_per_cm": ["22i"]}}, "mechanism": "associative: the centre takes a new group, and the bond breaks afterwards", "lowest_path_found": [{"point": "the reactants' complex", "molecules": "Si₃H₈O₄ + H₃PO₄ + H₃O⁺ + 3 H₂O", "free_energy_at_25_C_kJ_per_mol": {"ωB97M-V": 35.3, "PBE0-D3(BJ)": 26.0, "r²SCAN-D4": 28.2, "LC-ωPBE-D3(BJ)": 37.0, "ωB97M-V in C-PCM": 51.9}, "energy_without_thermal_terms_by_ωB97M-V_kJ_per_mol": -63.1, "centre": "Si2", "centre's_charge": 1.96, "centre's_neighbours": [{"atoms": "Si2–O7", "group": "OH, which leaves", "length_ang": 1.653, "bond_order": 0.7, "charge": -0.86, "hydrogen_bonds_accepted": 1}, {"atoms": "Si2–O1", "group": "OH", "length_ang": 1.628, "bond_order": 0.76, "charge": -0.9, "hydrogen_bonds_accepted": 1, "angle_from_the_leaving_atom": 106}, {"atoms": "Si2–O3", "group": "O(Si)", "length_ang": 1.612, "bond_order": 0.75, "charge": -1.01, "hydrogen_bonds_accepted": 0, "angle_from_the_leaving_atom": 111}, {"atoms": "Si2–O5", "group": "O(Si)", "length_ang": 1.612, "bond_order": 0.74, "charge": -1.01, "hydrogen_bonds_accepted": 0, "angle_from_the_leaving_atom": 109}]}, {"point": "saddle 1", "what": "Between the two ends of its descents, Si2–O12 forms.", "unstable_mode_per_cm": "102i", "that_mode_mostly_changes": ["Si2–O12"], "free_energy_at_25_C_kJ_per_mol": {"ωB97M-V": 74.4, "PBE0-D3(BJ)": 76.6, "r²SCAN-D4": 77.2, "LC-ωPBE-D3(BJ)": 77.6, "ωB97M-V in C-PCM": 76.0}, "energy_without_thermal_terms_by_ωB97M-V_kJ_per_mol": -21.5, "centre": "Si2", "centre's_charge": 1.9, "centre's_neighbours": [{"atoms": "Si2–O7", "group": "OH, which leaves", "length_ang": 1.648, "bond_order": 0.72, "charge": -0.88, "hydrogen_bonds_accepted": 1}, {"atoms": "Si2–O1", "group": "OH₂", "length_ang": 1.79, "bond_order": 0.49, "charge": -0.72, "hydrogen_bonds_accepted": 0, "angle_from_the_leaving_atom": 97}, {"atoms": "Si2–O3", "group": "O(Si)", "length_ang": 1.621, "bond_order": 0.74, "charge": -1.01, "hydrogen_bonds_accepted": 0, "angle_from_the_leaving_atom": 120}, {"atoms": "Si2–O5", "group": "O(Si)", "length_ang": 1.617, "bond_order": 0.75, "charge": -1.01, "hydrogen_bonds_accepted": 0, "angle_from_the_leaving_atom": 115}, {"atoms": "Si2–O12", "group": "O(P)", "length_ang": 2.123, "bond_order": 0.28, "charge": -0.97, "hydrogen_bonds_accepted": 0, "angle_from_the_leaving_atom": 87}]}, {"point": "intermediate 1", "what": "an adduct", "molecules": "Si₃H₁₂PO₈⁺ + 4 H₂O", "free_energy_at_25_C_kJ_per_mol": {"ωB97M-V": 54.7, "PBE0-D3(BJ)": 52.2, "r²SCAN-D4": 52.9, "LC-ωPBE-D3(BJ)": 53.7, "ωB97M-V in C-PCM": 60.3}, "energy_without_thermal_terms_by_ωB97M-V_kJ_per_mol": -38.2, "note": "It's the same molecule as intermediate 2, but for its conformer and any protons away from the centre, with a like group named as the one that leaves. So no saddle need be crossed between them.", "centre": "Si2", "centre's_charge": 1.89, "centre's_neighbours": [{"atoms": "Si2–O7", "group": "OH, which leaves", "length_ang": 1.672, "bond_order": 0.69, "charge": -0.85, "hydrogen_bonds_accepted": 2}, {"atoms": "Si2–O1", "group": "OH₂", "length_ang": 1.917, "bond_order": 0.39, "charge": -0.7, "hydrogen_bonds_accepted": 0, "angle_from_the_leaving_atom": 86}, {"atoms": "Si2–O3", "group": "O(Si)", "length_ang": 1.63, "bond_order": 0.72, "charge": -1.01, "hydrogen_bonds_accepted": 0, "angle_from_the_leaving_atom": 117}, {"atoms": "Si2–O5", "group": "O(Si)", "length_ang": 1.631, "bond_order": 0.72, "charge": -1.01, "hydrogen_bonds_accepted": 0, "angle_from_the_leaving_atom": 123}, {"atoms": "Si2–O12", "group": "O(P)", "length_ang": 1.797, "bond_order": 0.48, "charge": -0.95, "hydrogen_bonds_accepted": 0, "angle_from_the_leaving_atom": 90}], "imaginary_modes_counted_as_real_per_cm": ["24i"]}, {"point": "intermediate 2", "what": "an adduct", "molecules": "Si₃H₁₁PO₈ + H₃O⁺ + 3 H₂O", "free_energy_at_25_C_kJ_per_mol": {"PBE0-D3(BJ)": 62.6, "r²SCAN-D4": 63.9, "LC-ωPBE-D3(BJ)": 63.9, "ωB97M-V in C-PCM": 77.0}, "energy_without_thermal_terms_by_ωB97M-V_kJ_per_mol": -38.6, "note": "It's the same molecule as intermediate 1, but for its conformer and any protons away from the centre, with a like group named as the one that leaves. So no saddle need be crossed between them.", "centre": "Si2", "centre's_charge": 1.89, "centre's_neighbours": [{"atoms": "Si2–O7", "group": "OH₂, which leaves", "length_ang": 2.036, "bond_order": 0.33, "charge": -0.7, "hydrogen_bonds_accepted": 0}, {"atoms": "Si2–O1", "group": "OH", "length_ang": 1.643, "bond_order": 0.77, "charge": -0.89, "hydrogen_bonds_accepted": 0, "angle_from_the_leaving_atom": 85}, {"atoms": "Si2–O3", "group": "O(Si)", "length_ang": 1.636, "bond_order": 0.71, "charge": -1.01, "hydrogen_bonds_accepted": 0, "angle_from_the_leaving_atom": 84}, {"atoms": "Si2–O5", "group": "O(Si)", "length_ang": 1.723, "bond_order": 0.57, "charge": -0.99, "hydrogen_bonds_accepted": 1, "angle_from_the_leaving_atom": 179}, {"atoms": "Si2–O12", "group": "O(P)", "length_ang": 1.673, "bond_order": 0.62, "charge": -0.97, "hydrogen_bonds_accepted": 0, "angle_from_the_leaving_atom": 86}], "imaginary_modes_counted_as_real_per_cm": ["98i"]}, {"point": "saddle 2", "what": "Between the two ends of its descents, Si2–O7 breaks.", "unstable_mode_per_cm": "89i", "that_mode_mostly_changes": ["Si2–O7"], "free_energy_at_25_C_kJ_per_mol": {"ωB97M-V": 64.6, "r²SCAN-D4": 65.4, "LC-ωPBE-D3(BJ)": 65.9, "ωB97M-V in C-PCM": 77.0}, "energy_without_thermal_terms_by_ωB97M-V_kJ_per_mol": -35.8, "centre": "Si2", "centre's_charge": 1.9, "centre's_neighbours": [{"atoms": "Si2–O7", "group": "OH₂, which leaves", "length_ang": 2.207, "bond_order": 0.25, "charge": -0.73, "hydrogen_bonds_accepted": 0}, {"atoms": "Si2–O1", "group": "OH", "length_ang": 1.634, "bond_order": 0.78, "charge": -0.88, "hydrogen_bonds_accepted": 0, "angle_from_the_leaving_atom": 82}, {"atoms": "Si2–O3", "group": "O(Si)", "length_ang": 1.626, "bond_order": 0.72, "charge": -1.01, "hydrogen_bonds_accepted": 0, "angle_from_the_leaving_atom": 81}, {"atoms": "Si2–O5", "group": "O(Si)", "length_ang": 1.7, "bond_order": 0.6, "charge": -1.0, "hydrogen_bonds_accepted": 1, "angle_from_the_leaving_atom": 178}, {"atoms": "Si2–O12", "group": "O(P)", "length_ang": 1.662, "bond_order": 0.64, "charge": -0.96, "hydrogen_bonds_accepted": 0, "angle_from_the_leaving_atom": 83}]}, {"point": "the products' complex", "molecules": "Si₃H₉PO₇ + H₃O⁺ + 4 H₂O", "free_energy_at_25_C_kJ_per_mol": {"ωB97M-V": 22.7, "PBE0-D3(BJ)": 14.8, "r²SCAN-D4": 20.3, "LC-ωPBE-D3(BJ)": 20.9, "ωB97M-V in C-PCM": 38.0}, "energy_without_thermal_terms_by_ωB97M-V_kJ_per_mol": -67.5, "centre": "Si2", "centre's_charge": 1.95, "centre's_neighbours": [{"atoms": "Si2–O7", "group": "OH₂, which leaves", "length_ang": 3.595, "bond_order": 0, "charge": -0.72, "hydrogen_bonds_accepted": 2}, {"atoms": "Si2–O1", "group": "OH", "length_ang": 1.614, "bond_order": 0.81, "charge": -0.92, "hydrogen_bonds_accepted": 0}, {"atoms": "Si2–O3", "group": "O(Si)", "length_ang": 1.61, "bond_order": 0.75, "charge": -1.01, "hydrogen_bonds_accepted": 0}, {"atoms": "Si2–O5", "group": "O(Si)", "length_ang": 1.621, "bond_order": 0.73, "charge": -1.0, "hydrogen_bonds_accepted": 1}, {"atoms": "Si2–O12", "group": "O(P)", "length_ang": 1.646, "bond_order": 0.65, "charge": -0.97, "hydrogen_bonds_accepted": 0}], "imaginary_modes_counted_as_real_per_cm": ["13i"]}], "barrier": {"at_25_C_kJ_per_mol": {"ωB97M-V": 74.4, "PBE0-D3(BJ)": 76.6, "r²SCAN-D4": 77.2, "LC-ωPBE-D3(BJ)": 77.6, "ωB97M-V in C-PCM": 77.0}, "range_over_the_methods_kJ_per_mol": 3.2, "that_range_as_percent_of_ωB97M-V's_barrier": 4, "by_ωB97M-V_it_runs": "from the separate reactants to saddle 1", "its_parts_by_ωB97M-V_kJ_per_mol": {"energy_in_a_vacuum": -38.5, "the_continuum": 17.0, "zero_point_energy": 23.5, "thermal_enthalpy": -8.0, "minus_T_times_entropy": 80.4}, "the_same_rise_by_the_structures'_B3LYP-D4_kJ_per_mol": 73.3}, "rates": [{"celsius": 25, "barrier_by_ωB97M-V_kJ_per_mol": 74.4, "log10_of_the_rate_per_second_with_1_mol_per_L_of_etchant_with_its_parts_together": {"ωB97M-V": -0.2, "PBE0-D3(BJ)": -0.6, "r²SCAN-D4": -0.7, "LC-ωPBE-D3(BJ)": -0.8, "ωB97M-V in C-PCM": -0.7}}, {"celsius": 80, "barrier_by_ωB97M-V_kJ_per_mol": 88.1, "log10_of_the_rate_per_second_with_1_mol_per_L_of_etchant_with_its_parts_together": {"ωB97M-V": -0.2, "PBE0-D3(BJ)": -0.5, "r²SCAN-D4": -0.6, "LC-ωPBE-D3(BJ)": -0.6, "ωB97M-V in C-PCM": -0.6}}, {"celsius": 160, "barrier_by_ωB97M-V_kJ_per_mol": 107.7, "log10_of_the_rate_per_second_with_1_mol_per_L_of_etchant_with_its_parts_together": {"ωB97M-V": 0.0, "PBE0-D3(BJ)": -0.3, "r²SCAN-D4": -0.4, "LC-ωPBE-D3(BJ)": -0.4, "ωB97M-V in C-PCM": -0.4}}], "another_path": {"mechanism": "associative: the centre takes a new group, and the bond breaks afterwards", "points": ["the reactants' complex", {"point": "saddle 3", "what": "Between the two ends of its descents, Si2–O12 forms and H26 moves from O10 to O7.", "unstable_mode_per_cm": "731i", "that_mode_mostly_changes": ["O7–H26", "O10–H26"], "free_energy_at_25_C_kJ_per_mol": {"ωB97M-V": 75.9, "PBE0-D3(BJ)": 68.7, "r²SCAN-D4": 65.9, "LC-ωPBE-D3(BJ)": 75.0, "ωB97M-V in C-PCM": 84.6}, "energy_without_thermal_terms_by_ωB97M-V_kJ_per_mol": -22.4, "centre": "Si2", "centre's_charge": 1.88, "centre's_neighbours": [{"atoms": "Si2–O7", "group": "OH, which leaves", "length_ang": 1.708, "bond_order": 0.61, "charge": -0.79, "hydrogen_bonds_accepted": 1}, {"atoms": "Si2–O1", "group": "OH", "length_ang": 1.675, "bond_order": 0.69, "charge": -0.86, "hydrogen_bonds_accepted": 1, "angle_from_the_leaving_atom": 119}, {"atoms": "Si2–O3", "group": "O(Si)", "length_ang": 1.697, "bond_order": 0.62, "charge": -1.04, "hydrogen_bonds_accepted": 0, "angle_from_the_leaving_atom": 94}, {"atoms": "Si2–O5", "group": "O(Si)", "length_ang": 1.643, "bond_order": 0.71, "charge": -1.01, "hydrogen_bonds_accepted": 0, "angle_from_the_leaving_atom": 117}, {"atoms": "Si2–O12", "group": "O(P)", "length_ang": 1.95, "bond_order": 0.38, "charge": -0.96, "hydrogen_bonds_accepted": 0, "angle_from_the_leaving_atom": 86}], "other_changing_bonds": [{"atoms": "O7–H26", "length_ang": 1.237, "bond_order": 0.38}, {"atoms": "O10–H26", "length_ang": 1.182, "bond_order": 0.44}]}, "intermediate 2", "saddle 2", "the products' complex"], "barrier_at_25_C_kJ_per_mol": {"ωB97M-V": 75.9, "PBE0-D3(BJ)": 68.7, "r²SCAN-D4": 65.9, "LC-ωPBE-D3(BJ)": 75.0, "ωB97M-V in C-PCM": 84.6}}, "net_reaction": {"about": "That bond's reaction with the neutral reagent, between separate molecules in the continuum with no explicit water, each at 1 mol/L but for water, which is pure. Against eight measured equilibria, ωB97M-V's net reactions are 28 kJ/mol (109%) too favourable for the four in which HF replaces a borate's OH, and 6 (47%) off on average for the rest.", "smiles": "O=P(O)(O)O + O[Si](O)(O[SiH3])O[SiH3] >> O + O=P(O)(O)O[Si](O)(O[SiH3])O[SiH3]", "free_energy_at_25_C_kJ_per_mol": {"ωB97M-V": 4.1, "PBE0-D3(BJ)": 3.3, "r²SCAN-D4": 6.6, "LC-ωPBE-D3(BJ)": -0.8, "CCSD(T)": 3.9, "ωB97M-V in C-PCM": 8.0}, "energy_without_thermal_terms_by_ωB97M-V_kJ_per_mol": -19.6}, "other_saddles_or_held_points": {"about": "These are the structures' own B3LYP-D4 energies, with no thermal terms, above the reactants' complex. None is on the paths above.", "list": [{"between": ["the reactants' complex", "an adduct"], "is_a_saddle": true, "energy_kJ_per_mol": 46.9, "changing_bonds_ang": ["Si–O 2.16"]}, {"between": ["intermediate 2", "an adduct"], "is_a_saddle": true, "energy_kJ_per_mol": 56.8, "changing_bonds_ang": ["O–H 1.19", "O–H 1.22"]}]}, "starts_in_the_search": 9219, "series": ["Si–OH, with OH or OSiH₃ on the centre, in which what changes is the number of OSiH₃ groups on the centre", "Si(OSiH₃)₂(OH)–OH with each etchant"], "structures_ang": {"the separate cluster": ["O -2.441 0.734 0.450", "Si -0.810 0.674 0.385", "O -0.113 2.071 0.872", "O -0.294 0.429 -1.129", "Si 0.935 0.482 -2.228", "O -0.396 -0.566 1.340", "Si 0.429 -1.984 1.510", "H -2.897 1.464 0.005", "H -0.295 2.407 1.763", "H 0.892 1.777 -2.947", "H 2.237 0.339 -1.533", "H 0.745 -0.633 -3.183", "H 1.373 -1.848 2.644", "H 1.174 -2.278 0.263", "H -0.540 -3.069 1.789"], "the reactants' complex": ["O -0.593 1.553 -1.289", "Si 1.020 1.630 -1.085", "O 1.620 2.652 -2.178", "Si 2.617 2.940 -3.463", "O 1.737 0.192 -1.219", "Si 1.966 -1.365 -1.697", "O 1.253 2.209 0.446", "O -2.889 -1.963 1.498", "P -1.964 -1.209 0.486", "O -2.008 0.288 0.647", "O -2.467 -1.710 -0.888", "O -0.496 -1.757 0.640", "O 0.375 -1.004 3.064", "O -2.019 -1.950 3.986", "O -1.804 -0.348 -2.929", "O -0.384 1.345 2.334", "H -1.148 1.161 -0.565", "H 3.306 1.686 -3.848", "H 1.797 3.437 -4.591", "H 3.609 3.965 -3.068", "H 0.730 -1.898 -2.313", "H 3.063 -1.387 -2.693", "H 2.350 -2.176 -0.521", "H 2.157 2.357 0.766", "H -2.593 -1.954 2.463", "H 0.295 1.734 1.698", "H -2.192 -1.166 -1.727", "H 1.204 -1.239 3.510", "H -0.369 -1.392 3.586", "H -0.041 -1.509 1.496", "H -2.070 -2.822 4.411", "H -2.503 -1.348 4.575", "H -1.147 -0.836 -3.451", "H -1.310 0.405 -2.531", "H 0.026 0.497 2.726", "H -1.128 0.985 1.728"], "saddle 1": ["O -1.539 -0.798 1.790", "Si -0.174 -0.746 0.634", "O -1.154 -1.054 -0.620", "Si -1.153 -1.604 -2.178", "O 0.664 -1.897 1.401", "Si 2.103 -2.711 1.303", "O 0.293 0.801 0.955", "O 2.524 1.363 -0.227", "P 2.303 0.260 -1.319", "O 1.850 0.945 -2.640", "O 3.688 -0.390 -1.654", "O 1.382 -0.806 -0.811", "O -0.970 -0.499 4.293", "O -0.374 2.302 -2.517", "O -3.383 0.864 1.126", "O -1.478 2.553 0.047", "H -1.312 -0.678 2.776", "H -2.558 -1.948 -2.495", "H -0.308 -2.813 -2.306", "H -0.688 -0.553 -3.107", "H 3.243 -1.768 1.329", "H 2.157 -3.581 2.500", "H 2.152 -3.547 0.084", "H -0.365 1.522 0.739", "H 1.737 1.334 0.404", "H 0.989 1.488 -2.596", "H 4.338 0.167 -2.120", "H -0.290 0.182 4.425", "H -0.588 -1.309 4.669", "H -2.854 1.548 0.653", "H -1.018 1.845 -3.085", "H -0.262 3.179 -2.922", "H -2.329 -0.188 1.556", "H -4.009 0.516 0.472", "H -1.167 2.543 -0.888", "H -1.449 3.480 0.330"], "intermediate 1": ["O -0.077 -1.356 -2.513", "Si -0.374 -0.201 -1.012", "O 1.112 0.436 -1.221", "Si 2.038 1.794 -1.197", "O -1.635 0.423 -1.835", "Si -2.818 1.557 -1.613", "O -0.491 -1.593 -0.095", "O -1.539 1.626 2.693", "P -0.542 0.712 1.960", "O 0.836 1.202 2.424", "O -0.778 -0.778 2.395", "O -0.729 0.789 0.445", "O 2.248 -2.276 0.521", "O -4.020 1.162 2.489", "O 2.896 -0.115 2.025", "O 2.240 -2.467 -2.272", "H 0.834 -1.823 -2.497", "H 1.379 2.868 -0.418", "H 3.343 1.456 -0.583", "H 2.251 2.255 -2.590", "H -3.740 1.134 -0.533", "H -2.225 2.873 -1.281", "H -3.563 1.650 -2.889", "H -0.652 -2.432 -0.555", "H -2.554 1.439 2.586", "H 2.375 -2.493 -1.295", "H -0.755 -1.379 1.600", "H 3.549 0.414 1.538", "H 2.437 -3.097 1.002", "H 1.274 -2.191 0.524", "H -4.549 1.861 2.907", "H -4.297 1.158 1.557", "H 2.713 -0.910 1.456", "H 1.713 0.622 2.222", "H 2.277 -3.391 -2.564", "H -0.179 -0.932 -3.382"], "intermediate 2": ["O -1.253 2.207 1.319", "Si -0.356 1.022 0.620", "O 1.279 0.971 0.673", "Si 2.533 1.007 -0.401", "O -0.521 1.675 -0.965", "Si -0.699 3.253 -1.452", "O -0.213 0.254 2.500", "O 0.556 -2.329 0.180", "P -0.929 -1.927 -0.110", "O -1.883 -2.698 0.859", "O -1.243 -2.218 -1.536", "O -1.113 -0.417 0.224", "O -2.303 -1.407 3.105", "O -0.843 -0.071 -2.906", "O 1.338 -0.184 -4.232", "O 1.626 -1.755 2.513", "H -1.306 2.216 2.286", "H 3.774 0.795 0.377", "H 2.592 2.317 -1.091", "H 2.378 -0.073 -1.403", "H -0.346 3.288 -2.891", "H 0.212 4.139 -0.690", "H -2.098 3.707 -1.280", "H -1.010 -0.254 2.796", "H 0.942 -2.173 1.096", "H -2.062 -2.254 1.749", "H -1.015 -0.966 -2.441", "H -2.198 -1.924 3.921", "H -3.194 -1.022 3.155", "H 0.535 -0.390 2.584", "H -0.714 0.613 -2.170", "H 0.039 -0.139 -3.433", "H 1.303 -0.830 -4.956", "H 2.074 -0.473 -3.668", "H 1.547 -2.409 3.226", "H 2.574 -1.553 2.443"], "saddle 2": ["O -1.232 2.225 1.327", "Si -0.378 1.067 0.552", "O 1.243 0.983 0.649", "Si 2.555 0.988 -0.354", "O -0.564 1.713 -1.009", "Si -0.724 3.290 -1.516", "O -0.211 0.252 2.596", "O 0.562 -2.260 0.162", "P -0.932 -1.887 -0.104", "O -1.861 -2.678 0.870", "O -1.262 -2.172 -1.528", "O -1.137 -0.379 0.246", "O -2.332 -1.465 3.128", "O -0.877 -0.075 -2.954", "O 1.340 -0.219 -4.207", "O 1.673 -1.767 2.475", "H -1.243 2.191 2.295", "H 3.747 0.736 0.485", "H 2.677 2.302 -1.027", "H 2.420 -0.078 -1.374", "H -0.417 3.295 -2.965", "H 0.230 4.159 -0.790", "H -2.108 3.770 -1.298", "H -0.999 -0.276 2.864", "H 0.962 -2.117 1.078", "H -2.053 -2.246 1.767", "H -1.048 -0.957 -2.458", "H -2.251 -2.013 3.926", "H -3.225 -1.083 3.165", "H 0.537 -0.385 2.645", "H -0.762 0.625 -2.238", "H 0.019 -0.154 -3.458", "H 1.348 -0.915 -4.885", "H 2.060 -0.450 -3.597", "H 1.627 -2.465 3.149", "H 2.616 -1.553 2.383"], "the products' complex": ["O -2.079 1.112 1.091", "Si -0.733 0.956 0.212", "O 0.542 1.639 0.920", "Si 2.170 1.747 1.179", "O -0.982 1.594 -1.257", "Si -0.463 2.857 -2.216", "O -2.135 -0.842 2.992", "O 1.125 -1.833 1.559", "P -0.023 -2.048 0.521", "O -1.289 -2.607 1.251", "O 0.408 -2.941 -0.583", "O -0.412 -0.638 -0.042", "O -1.958 -0.633 -2.910", "O 0.303 -1.851 -2.919", "O 0.460 -0.788 3.867", "O 1.975 0.096 -2.763", "H -2.212 0.484 1.845", "H 2.461 1.290 2.556", "H 2.571 3.161 1.012", "H 2.883 0.895 0.197", "H -0.525 2.391 -3.616", "H 0.920 3.221 -1.837", "H -1.370 4.009 -2.013", "H -2.855 -1.013 3.619", "H 0.887 -1.434 2.459", "H -1.703 -2.000 1.950", "H 0.349 -2.333 -2.021", "H -2.280 -0.359 -3.783", "H -1.784 0.197 -2.424", "H -1.305 -0.754 3.517", "H -0.614 -1.389 -2.960", "H 0.999 -1.101 -2.879", "H 0.707 -1.339 4.629", "H 0.881 0.074 4.027", "H 2.761 0.005 -3.325", "H 2.320 0.175 -1.858"], "saddle 3": ["O -1.798 0.546 -0.856", "Si -0.220 1.103 -0.798", "O 0.044 0.903 -2.463", "Si 0.862 1.742 -3.606", "O 0.152 2.703 -0.746", "Si 0.292 3.891 0.391", "O 1.020 0.011 -0.364", "O 0.067 1.328 3.602", "P -0.183 0.431 2.339", "O 1.065 -0.405 1.997", "O -1.359 -0.454 2.848", "O -0.561 1.243 1.116", "O -0.485 -3.243 0.055", "O -2.368 -1.568 0.696", "O 1.040 -3.161 2.070", "O 1.080 -2.218 -1.825", "H -2.081 0.371 -1.767", "H 0.937 0.896 -4.823", "H 0.171 3.010 -3.953", "H 2.244 2.063 -3.164", "H 0.780 5.093 -0.326", "H -1.017 4.198 1.015", "H 1.273 3.523 1.439", "H 1.173 -0.750 -0.987", "H 0.819 1.945 3.536", "H 1.170 -0.297 0.825", "H -1.833 -0.949 2.103", "H 0.130 -3.253 0.899", "H 1.907 -2.717 -1.932", "H -1.251 -2.605 0.255", "H -3.288 -1.875 0.668", "H -2.297 -0.785 0.083", "H 1.097 -2.190 2.223", "H 0.645 -3.535 2.874", "H 0.710 -2.129 -2.719", "H 0.061 -2.868 -0.703"]}, "run_times": ["search by a learned potential (OrbMol-v2) plus a model of solvation (36 atoms): 656 s on 32 vCPUs (AMD EPYC).", "convergence of saddles, with the descents to their ends, by B3LYP-D4 in C-PCM water, in PySCF, 5 runs (36 atoms): 1,344 to 1,760 s each on 16 vCPUs (AMD EPYC, Intel Xeon).", "relaxation of the lowest candidates by B3LYP-D4 in C-PCM water, in PySCF, 7 runs (36 atoms): 253 to 1,318 s each on 16 vCPUs (AMD EPYC, Intel Xeon).", "vibrations by B3LYP-D4 in C-PCM water, in PySCF, 14 runs (36 atoms): 691 to 1,190 s each on 32 vCPUs (AMD EPYC, Intel Xeon).", "def2-TZVPD single points in PySCF, in four functionals in SMD water, and in ωB97M-V also in C-PCM and a vacuum, 10 runs (36 atoms): 1,252 to 1,651 s each on 8 vCPUs (AMD EPYC, Intel Xeon).", "search by a learned potential (OrbMol-v2) plus a model of solvation, 4 runs (15 to 21 atoms): 133 to 1,065 s each on 16 vCPUs (AMD EPYC, Intel Xeon).", "relaxation of the lowest candidates by B3LYP-D4 in C-PCM water, in PySCF, 3 runs (3 to 15 atoms): 17 to 315 s each on 4 vCPUs (AMD EPYC, Intel Xeon).", "vibrations by B3LYP-D4 in C-PCM water, in PySCF, 4 runs (15 to 21 atoms): 145 to 582 s each on 16 vCPUs (AMD EPYC, Intel Xeon).", "relaxation of the lowest candidates by B3LYP-D4 in C-PCM water, in PySCF, 3 runs (20 to 21 atoms): 169 to 338 s each on 8 vCPUs (AMD EPYC).", "def2-TZVPD single points in PySCF, in four functionals in SMD water, and in ωB97M-V also in C-PCM and a vacuum, 6 runs (3 to 21 atoms): 18 to 501 s each on 4 vCPUs (AMD EPYC, Intel Xeon).", "search by a learned potential (OrbMol-v2) plus a model of solvation, 2 runs (3 to 8 atoms): 10 to 161 s each on 4 vCPUs (AMD EPYC).", "vibrations by B3LYP-D4 in C-PCM water, in PySCF, 2 runs (3 to 8 atoms): 7 to 79 s each on 4 vCPUs (AMD EPYC)."]}